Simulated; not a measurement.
{"formula": "La2Zr2O7", "space_group": "Cmc2_1", "property": "piezoelectric response", "method": {"name": "r²SCAN, from the Berry phases and stresses of strained cells, the Born charges and the vibrations at Γ, at 0 K", "program": "dft", "known_error": "In our tests of r²SCAN on three crystals like wurtzite, d₃₃ was 2 to 20% from the measured one, and a soft crystal's coefficients, or those whose electrons' and atoms' parts largely cancel, can be much further off."}, "notes": ["The coefficients are the independent ones of one domain, in Voigt's notation, with x along a and y in the plane of a and b. e is for a held strain, and d for a free crystal.", "The remaining notes are on the crystal's structure and ground state.", "The gap in r²SCAN is typically 20 to 30% too narrow, by our tests."], "caution": "Some of these results are doubtful; see the notes after them.", "values": {"largest_longitudinal_e_C_per_m2": 1.92, "largest_longitudinal_d_pC_per_N": null, "largest_shear_d_pC_per_N": null, "size_of_hydrostatic_d_pC_per_N": null, "largest_longitudinal_g_mV_m_per_N": 47.9, "largest_thickness_coupling_k2_percent": null, "largest_shear_thickness_coupling_k2_percent": null, "largest_clamped_film_e31f_C_per_m2": 3.99, "largest_harvesting_figure_GPa": null, "e_C_per_m2": {"e15": 0.18, "e24": -0.06, "e31": -1.51, "e32": 4.3, "e33": 1.24}, "d_pC_per_N": null, "elastic_constants_GPa": {"C11": 303, "C12": 92.4, "C13": 94.6, "C22": 127, "C23": 47.5, "C33": 187, "C44": 18.2, "C55": 87.1, "C66": 72.8}}, "structure": {"cell": {"a": 4.087, "b": 27.558, "c": 5.79}, "sites": [["La", "4a", 0, 0.0566, 0], ["La", "4a", 0, 0.2161, 0.4416], ["Zr", "4a", 0, 0.3423, 0.4534], ["Zr", "4a", 0, 0.4461, 0.9679], ["O", "4a", 0, 0.0415, 0.4389], ["O", "4a", 0, 0.1483, 0.9399], ["O", "4a", 0, 0.2849, 0.6849], ["O", "4a", 0, 0.2898, 0.195], ["O", "4a", 0, 0.3901, 0.7405], ["O", "4a", 0, 0.4114, 0.2746], ["O", "4a", 0, 0.4861, 0.6374]], "relaxed_in": "r²SCAN", "starting_structure": "a guess, made by putting other elements into another crystal's structure, and relaxing or resizing it with learned potentials"}, "ground_state": {"method": "r²SCAN", "program": "dft", "energy_above_hull_meV_per_atom": 70, "magnetic_order": "none"}, "notes_on_the_results": {"notes": ["Strain coefficients, for a free crystal, as calculated but too unsure to count: d₁₅ = 2.1, d₂₄ = −3.1, d₃₁ = −21.1, d₃₂ = 47.4 and d₃₃ = 5.2 pC/N.", "The longitudinal e is largest in size along (x, y, z) = (0.00, 0.73, 0.69), at +1.92 C/m². Of that, −0.03 comes from the electrons with the atoms held, and +1.95 from the atoms' shifts.", "The coupling k² of a plate's longitudinal thickness vibration is too unsure to count as a result, since a strain or a vibration is so soft that a small error in its stiffness would change it by more than a quarter. A shear thickness vibration's k² is too unsure to count as a result, since a small error in the forces would change it by more than a quarter.", "In a film that its substrate holds in the plane, the transverse coefficient e₃₁,f, which is the charge on its faces for a stretch in the plane, is up to 3.99 C/m² in size, with the film's normal along c. With that normal, e₃₁,f is +3.99 C/m² for a stretch along (x, y, z) = (0.00, 1.00, 0.00), against −2.14 for one across that. Of the +3.99, +0.09 comes from the electrons with the atoms held, and +3.90 from the atoms' shifts, to which the vibration at 32 cm⁻¹ (77% La and 19% O, by kinetic energy) gives +3.46. Its square over the permittivity is too unsure to count as a result, since a small error in the forces would change that by more than a quarter.", "The strain coefficients d are too unsure to count one by one, since together they would change by more than a quarter with C₁₁, C₂₂, … C₆₆ each 1 GPa stiffer and the vibrations stiffer by their likely error. Most of that change comes from the vibrations, the lowest of which is at 32 cm⁻¹. So stiffened, the largest longitudinal d would be 13.5 pC/N and the largest shear coefficient would be 45.9 pC/N. A plate's largest voltage coefficient g is less sensitive, and is 47.9 mV m/N in size, with the field along (x, y, z) = (0.00, 0.90, 0.44). The hydrostatic coefficient is too unsure to count as a result, since a small error in the forces would change it by more than a quarter. The least principal strain coefficient for a field along the polar axis is too unsure to count as a result, since a small error in the forces would change it by more than a quarter.", "Those oversensitive figures came out as follows: the longitudinal k² 8.6%, the shear k² 15.1%, e₃₁,f²/ε 31.3 GPa, the largest longitudinal d 18.1 pC/N, the largest shear coefficient 68.5 pC/N, the hydrostatic coefficient 31.6 pC/N and the least principal strain coefficient −21.1 pC/N.", "The remaining notes are on the crystal's structure and ground state.", "The crystal lies 70 meV per atom above another structure of this formula, a measured one (COD 2002248) in space group Fd-3m."]}, "run_times": {"this_property": ["r²SCAN DFPT Γ-point phonons, permittivity and Born charges with their ground state (22 atoms, 40 k-points, further k-points of its own for the field's response): 94 s on 16 vCPUs (AMD EPYC).", "r²SCAN single point with Berry-phase polarisation, 7 runs (22 atoms, 180 k-points): 57 s to 2.4 min each on 16 vCPUs, summing to 11 min.", "Together these used 3.4 vCPU-hours."]}}